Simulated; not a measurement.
{"material": "amorphous B₀.₈Sn₀.₂O₁.₆ on 4H-SiC", "family": "amorphous insulators on GaN and silicon carbide", "design": {"channel": "4H-SiC", "host": "B", "guest": "Sn", "share": 0.2, "nitrogen": 0}, "what": "one cell of amorphous B₀.₈Sn₀.₂O₁.₆", "formula": "Sn10B40O80", "method": "Quenched from the melt with the learned potential PET-MAD, which also gave the vibrations, and relaxed with its cell in r²SCAN (our DFT code). The gap with vibrations is from one snapshot, so its difference from the gap at rest is noisy. A gap is at Γ. It passes over one filled level for every 20 anions, and up to as many empty ones that are spread over fewer than ten atoms. The optical permittivity is from r²SCAN in VASP.", "check_against_measurements": {"summary": "Barriers for holes were compared with 18 photoemission values from three groups, mostly of simple oxides on GaN. A change of insulator within one group's values was 0.63 eV off, against 1.03 eV for predicting no change, but among the metal oxides alone it was hardly better than predicting no change. Barriers for electrons failed the same check (1.6 eV off, no better than no change), and oxynitrides, the interface's own dipole and the other properties are unchecked.", "properties": {"barrier for holes": {"bar": "missed, with an error in a change of 0.63 eV, where 0.5 was allowed and predicting no change gives 1.03", "least_change_taken_as_resolved": "0.65 eV"}}, "failed": {"barrier for electrons": "an error in a change of 1.63 eV, against a bar of 0.50 and 1.60 for predicting no change"}}, "known_limit": "Against 12 measured cases on GaN and SiC, ten of this method's conduction edges were within about 0.8 eV, as often high as low. MgO's was about 3 eV too low, and that of an oxide of Al and Ti 1.5 eV too high. So a change in the barrier for electrons between insulators was no better than predicting none.", "caveats": ["By our own rule, a cell is partly crystallised if its cations' strongest Bragg peak is over half a perfect crystal's. Glassy ones have 0.15 to 0.4 of it, and some lie between.", "The hybrid's gaps of these glasses can miss those of real films by about 2 eV either way. Silica's is 9.9 eV against a measured 8.9 (Afanas'ev and Stesmans, 2000), and MgO's barriers on GaN are 2.3 eV for holes and 0.1 for electrons, against a measured 1.2 and 2.8 (Supardan and colleagues, 2019)."], "quench_ps": 15.0, "partly_crystallised": false, "density_g_cm3": 2.886, "optical_permittivity_zz": 2.495, "gap_ev": {"r2scan": 3.853, "hse06": 5.015, "dielectric_dependent_pbe0": 7.354, "dielectric_dependent_pbe0_with_vibrations": 6.889}, "cations": {"B": {"anions_around": 3.0, "median_bond_angstrom": 1.367}, "Sn": {"anions_around": 5.6, "median_bond_angstrom": 2.01}}, "largest_force_left_ev_angstrom": 0.097, "structure_from_learned_potential": {"lattice_angstrom": [[12.067, 0.0, 0.0], [0.0, 12.067, 0.0], [0.0, 0.0, 12.067]], "sites_fractional": [["B", 0.1261, 0.2044, 0.1907], ["Sn", 0.3781, 0.7819, 0.3138], ["B", 0.7026, 0.833, 0.2102], ["O", 0.9944, 0.7706, 0.2515], ["O", 0.2109, 0.5144, 0.73], ["Sn", 0.7746, 0.4194, 0.2556], ["B", 0.81, 0.9109, 0.4508], ["O", 0.0824, 0.3699, 0.737], ["B", 0.5671, 0.6504, 0.6759], ["O", 0.0549, 0.8489, 0.6327], ["O", 0.0961, 0.7237, 0.4865], ["B", 0.9941, 0.8217, 0.7224], ["O", 0.8992, 0.0514, 0.0615], ["O", 0.0998, 0.2317, 0.873], ["B", 0.7922, 0.1984, 0.8201], ["O", 0.8247, 0.6775, 0.8708], ["B", 0.084, 0.3407, 0.8468], ["O", 0.7368, 0.3217, 0.1321], ["O", 0.8052, 0.2241, 0.5783], ["O", 0.2057, 0.0347, 0.3373], ["O", 0.0418, 0.1364, 0.1647], ["O", 0.8208, 0.0222, 0.4313], ["Sn", 0.5576, 0.0563, 0.7282], ["B", 0.0705, 0.8413, 0.9306], ["B", 0.8864, 0.0825, 0.361], ["O", 0.3989, 0.0162, 0.7321], ["O", 0.8886, 0.4667, 0.9724], ["B", 0.9296, 0.974, 0.9845], ["O", 0.5423, 0.3838, 0.3932], ["Sn", 0.8241, 0.6217, 0.7055], ["O", 0.2159, 0.841, 0.32], ["O", 0.5074, 0.7073, 0.5968], ["B", 0.0835, 0.827, 0.5262], ["O", 0.8707, 0.0759, 0.2495], ["O", 0.9352, 0.4246, 0.2509], ["O", 0.0658, 0.5054, 0.5961], ["B", 0.4136, 0.8393, 0.0579], ["O", 0.0288, 0.6028, 0.9889], ["O", 0.5486, 0.0989, 0.8888], ["O", 0.3541, 0.1973, 0.7988], ["O", 0.8565, 0.9376, 0.9101], ["O", 0.7394, 0.1364, 0.898], ["B", 0.3983, 0.6966, 0.565], ["B", 0.6331, 0.1591, 0.9328], ["O", 0.0438, 0.8211, 0.8228], ["O", 0.3799, 0.7915, 0.1528], ["Sn", 0.1193, 0.6947, 0.3276], ["B", 0.3983, 0.2838, 0.8594], ["B", 0.3172, 0.5876, 0.9229], ["O", 0.9703, 0.1465, 0.4002], ["B", 0.9969, 0.4956, 0.9638], ["B", 0.8864, 0.1781, 0.6437], ["B", 0.1721, 0.1376, 0.373], ["O", 0.3175, 0.6419, 0.6236], ["O", 0.7803, 0.3111, 0.8297], ["O", 0.3241, 0.6413, 0.8211], ["O", 0.3627, 0.7426, 0.4688], ["O", 0.9519, 0.4771, 0.438], ["O", 0.4595, 0.7701, 0.9799], ["O", 0.4769, 0.0377, 0.1954], ["B", 0.3374, 0.0806, 0.7985], ["O", 0.6182, 0.2679, 0.5261], ["O", 0.3325, 0.3041, 0.9568], ["B", 0.6612, 0.3328, 0.0506], ["B", 0.2856, 0.6008, 0.7227], ["O", 0.483, 0.3437, 0.8254], ["O", 0.1056, 0.9223, 0.4633], ["O", 0.0374, 0.9342, 0.9872], ["B", 0.6718, 0.9317, 0.6014], ["B", 0.7868, 0.4148, 0.7921], ["O", 0.2553, 0.0409, 0.866], ["B", 0.0304, 0.1541, 0.4974], ["B", 0.6322, 0.3226, 0.4279], ["O", 0.2248, 0.594, 0.9868], ["O", 0.8706, 0.1518, 0.7521], ["O", 0.816, 0.8384, 0.2078], ["O", 0.5868, 0.9968, 0.5728], ["O", 0.2786, 0.6384, 0.2799], ["Sn", 0.7656, 0.8341, 0.8303], ["O", 0.6081, 0.2422, 0.0066], ["Sn", 0.3373, 0.324, 0.1247], ["O", 0.8631, 0.4602, 0.724], ["B", 0.1185, 0.465, 0.6865], ["B", 0.4756, 0.4056, 0.3067], ["O", 0.6362, 0.8345, 0.9292], ["Sn", 0.2209, 0.1698, 0.9588], ["Sn", 0.5358, 0.4925, 0.8741], ["O", 0.6838, 0.5516, 0.2977], ["O", 0.4, 0.5225, 0.9613], ["B", 0.5363, 0.9503, 0.2417], ["O", 0.9887, 0.155, 0.6005], ["O", 0.632, 0.4388, 0.0147], ["B", 0.3202, 0.5315, 0.2546], ["B", 0.4084, 0.0403, 0.1057], ["O", 0.6746, 0.6913, 0.6957], ["B", 0.9909, 0.4816, 0.3319], ["O", 0.6037, 0.6399, 0.9488], ["B", 0.8964, 0.8136, 0.2852], ["O", 0.883, 0.7933, 0.7094], ["O", 0.6515, 0.7309, 0.2196], ["O", 0.4171, 0.5045, 0.3088], ["O", 0.135, 0.7668, 0.9854], ["B", 0.7031, 0.6289, 0.2185], ["O", 0.1432, 0.1598, 0.4801], ["O", 0.6398, 0.9267, 0.1996], ["B", 0.9735, 0.5315, 0.5361], ["O", 0.0819, 0.5405, 0.3025], ["O", 0.7058, 0.4912, 0.8266], ["O", 0.9006, 0.6128, 0.5639], ["O", 0.4951, 0.8937, 0.3298], ["O", 0.1785, 0.2585, 0.1031], ["B", 0.1756, 0.9328, 0.3766], ["O", 0.6539, 0.1853, 0.6973], ["O", 0.3453, 0.1355, 0.0847], ["O", 0.4669, 0.3286, 0.2216], ["B", 0.9375, 0.089, 0.1592], ["O", 0.7425, 0.8753, 0.5336], ["O", 0.8737, 0.8342, 0.3956], ["B", 0.1302, 0.6534, 0.9838], ["O", 0.3988, 0.9508, 0.0366], ["O", 0.6859, 0.9315, 0.7195], ["O", 0.1721, 0.2197, 0.293], ["O", 0.5205, 0.5629, 0.7268], ["B", 0.5668, 0.7498, 0.952], ["O", 0.7775, 0.5972, 0.1376], ["O", 0.7302, 0.3196, 0.3749], ["Sn", 0.7579, 0.5658, 0.9784], ["B", 0.6926, 0.2239, 0.5987], ["O", 0.0728, 0.4198, 0.9276], ["O", 0.2702, 0.4623, 0.1823]]}, "structure_after_r2scan": {"lattice_angstrom": [[11.609, 0.084, -0.191], [0.084, 11.66, 0.03], [-0.191, 0.03, 12.326]], "sites_fractional": [["B", 0.1301, 0.2147, 0.1874], ["Sn", 0.378, 0.7643, 0.3093], ["B", 0.7057, 0.8362, 0.1866], ["O", 0.0071, 0.8492, 0.2648], ["O", 0.2708, 0.4862, 0.7235], ["Sn", 0.7665, 0.4116, 0.2599], ["B", 0.8094, 0.9187, 0.4512], ["O", 0.1137, 0.3688, 0.7567], ["B", 0.578, 0.6383, 0.6876], ["O", 0.0512, 0.8875, 0.6349], ["O", 0.0919, 0.7522, 0.499], ["B", 0.007, 0.8456, 0.726], ["O", 0.8867, 0.0565, 0.0721], ["O", 0.0707, 0.2333, 0.8913], ["B", 0.8087, 0.1819, 0.7995], ["O", 0.8408, 0.6666, 0.8776], ["B", 0.1012, 0.3388, 0.8613], ["O", 0.7777, 0.3067, 0.1357], ["O", 0.7784, 0.2526, 0.5632], ["O", 0.23, 0.0627, 0.3529], ["O", 0.0404, 0.1415, 0.1708], ["O", 0.8385, 0.0326, 0.4451], ["Sn", 0.5472, 0.0568, 0.7218], ["B", 0.074, 0.8815, 0.9262], ["B", 0.8912, 0.0936, 0.3657], ["O", 0.3945, 0.9845, 0.7335], ["O", 0.9248, 0.4531, 0.9756], ["B", 0.9283, 0.9902, 0.9931], ["O", 0.4843, 0.3399, 0.3495], ["Sn", 0.8482, 0.6185, 0.7118], ["O", 0.231, 0.8583, 0.3421], ["O", 0.531, 0.6797, 0.5921], ["B", 0.0894, 0.8614, 0.5354], ["O", 0.8707, 0.0702, 0.258], ["O", 0.9123, 0.4212, 0.3411], ["O", 0.0837, 0.5404, 0.655], ["B", 0.4065, 0.7649, 0.0926], ["O", 0.0444, 0.6124, 0.9983], ["O", 0.5667, 0.0817, 0.8824], ["O", 0.3774, 0.1754, 0.779], ["O", 0.8733, 0.9053, 0.9418], ["O", 0.7659, 0.104, 0.8697], ["B", 0.4173, 0.6779, 0.5568], ["B", 0.663, 0.1319, 0.9217], ["O", 0.0694, 0.8583, 0.8197], ["O", 0.426, 0.6872, 0.1736], ["Sn", 0.0974, 0.7291, 0.3416], ["B", 0.3939, 0.2599, 0.8553], ["B", 0.3144, 0.6056, 0.9202], ["O", 0.9686, 0.1749, 0.3909], ["B", 0.0306, 0.4984, 0.9755], ["B", 0.8744, 0.2094, 0.617], ["B", 0.1846, 0.1701, 0.3731], ["O", 0.332, 0.6506, 0.6261], ["O", 0.7916, 0.2937, 0.8278], ["O", 0.3194, 0.6517, 0.8194], ["O", 0.3873, 0.7041, 0.4538], ["O", 0.0463, 0.501, 0.4674], ["O", 0.461, 0.76, 0.996], ["O", 0.4546, 0.0099, 0.1526], ["B", 0.3324, 0.0631, 0.7889], ["O", 0.5791, 0.2594, 0.5028], ["O", 0.3151, 0.2674, 0.9391], ["B", 0.6981, 0.3053, 0.0518], ["B", 0.3175, 0.5955, 0.7208], ["O", 0.4846, 0.3277, 0.8434], ["O", 0.1229, 0.9551, 0.4753], ["O", 0.0478, 0.995, 0.9659], ["B", 0.6803, 0.9283, 0.6078], ["B", 0.7955, 0.4021, 0.7936], ["O", 0.2428, 0.0388, 0.8506], ["B", 0.0311, 0.2033, 0.4838], ["B", 0.5855, 0.3018, 0.3984], ["O", 0.2431, 0.6526, 0.993], ["O", 0.8693, 0.1487, 0.7127], ["O", 0.8231, 0.8407, 0.1817], ["O", 0.5873, 0.9903, 0.5749], ["O", 0.2352, 0.6486, 0.281], ["Sn", 0.7698, 0.8274, 0.839], ["O", 0.661, 0.2071, 0.0059], ["Sn", 0.2902, 0.3875, 0.0586], ["O", 0.8738, 0.4496, 0.7295], ["B", 0.1569, 0.4643, 0.7083], ["B", 0.4219, 0.391, 0.2674], ["O", 0.638, 0.8201, 0.9339], ["Sn", 0.1817, 0.1308, 0.9695], ["Sn", 0.5436, 0.475, 0.8875], ["O", 0.6669, 0.5505, 0.2811], ["O", 0.379, 0.5091, 0.9562], ["B", 0.5271, 0.9427, 0.2176], ["O", 0.983, 0.224, 0.5794], ["O", 0.6541, 0.4133, 0.0174], ["B", 0.2672, 0.5392, 0.2416], ["B", 0.3496, 0.974, 0.1138], ["O", 0.6879, 0.6799, 0.7132], ["B", 0.9801, 0.5103, 0.3706], ["O", 0.6095, 0.6203, 0.9662], ["B", 0.8906, 0.8478, 0.273], ["O", 0.8996, 0.7937, 0.7249], ["O", 0.6556, 0.7304, 0.1877], ["O", 0.3566, 0.4866, 0.2968], ["O", 0.1069, 0.8033, 0.0019], ["B", 0.702, 0.6232, 0.2032], ["O", 0.1481, 0.2049, 0.4723], ["O", 0.6401, 0.9328, 0.1878], ["B", 0.0136, 0.5487, 0.5624], ["O", 0.9899, 0.6047, 0.3068], ["O", 0.7145, 0.4782, 0.835], ["O", 0.9103, 0.6063, 0.567], ["O", 0.4906, 0.8873, 0.3073], ["O", 0.1747, 0.2589, 0.094], ["B", 0.1966, 0.9594, 0.3914], ["O", 0.6309, 0.1961, 0.6806], ["O", 0.264, 0.0479, 0.0864], ["O", 0.4196, 0.3513, 0.1628], ["B", 0.9337, 0.0936, 0.1687], ["O", 0.7587, 0.8789, 0.5422], ["O", 0.8386, 0.8426, 0.373], ["B", 0.1317, 0.6888, 0.9956], ["O", 0.3315, 0.8555, 0.1129], ["O", 0.689, 0.9242, 0.724], ["O", 0.1766, 0.2435, 0.2854], ["O", 0.5164, 0.5651, 0.7495], ["B", 0.571, 0.7345, 0.9661], ["O", 0.7899, 0.5769, 0.1402], ["O", 0.6881, 0.3029, 0.3501], ["Sn", 0.78, 0.5485, 0.9824], ["B", 0.6622, 0.2329, 0.5808], ["O", 0.1246, 0.4297, 0.9414], ["O", 0.2093, 0.4964, 0.1543]]}, "run_times": ["r²SCAN and HSE06 on the channel's crystal in our DFT code (8 atoms): 8 s on 16 vCPUs (Intel Xeon).", "melt, quench and vibrations of the glass with PET-MAD, 6 runs (130 atoms): 2,606 to 3,241 s each on 4 vCPUs (AMD EPYC).", "r²SCAN relaxation of the glass in our DFT code, 6 runs (130 atoms): 393 to 1,575 s each on 16 vCPUs (Intel Xeon).", "levels of the glass in our DFT code, once with HSE06 and twice with dielectric-dependent PBE0, 6 runs (130 atoms): 357 to 1,425 s each on 16 vCPUs (Intel Xeon).", "melt and quench of the insulator on the channel with PET-MAD, 10 runs (297 atoms): 639 to 1,884 s each on 16 vCPUs (AMD EPYC, Intel Xeon).", "r²SCAN relaxation of the stack in our DFT code, 10 runs (393 atoms): 293 to 904 s each on 16 vCPUs (Intel Xeon)."]}